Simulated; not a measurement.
{"formula": "Na2NpGeO6", "space_group": "P4_2/m", "property": "Bader charges", "method": {"name": "r²SCAN+U (U = 1 eV on Np), with Bader's analysis of the density", "program": "our DFT code", "known_error": "In our tests on over 100 crystals, our DFT code's and VASP's mean charges of an element differed by 0.01 e in the median, and by about 0.3 e at most, in perchlorates, where our DFT code's match a calculation with all the electrons."}, "notes": ["Sites are numbered by element in the order of the structure's list, and are given only where an element's atoms differ by 0.05 e or more.", "A Bader charge is not an oxidation state: in a salt it's usually smaller, and in an alloy it also counts how the atoms share the space.", "Our own script averages the atoms' charges, and gives any maximum of the density on a bond between two like atoms of a non-metal or metalloid to those atoms.", "The values leave out spin–orbit coupling.", "The remaining notes are on the crystal's structure and ground state.", "The ground state's moments on neptunium are the spins alone, without the orbital moments that spin–orbit coupling brings. The real moments on neptunium, and their order, may be quite different, or they may vanish.", "With spin–orbit coupling a gap in r²SCAN+U is usually too narrow, so it needn't be nearer the real one than the gap without.", "r²SCAN+U can choose the wrong magnetic order, or give one to a crystal that really has none."], "caution": "The crystal's structure or ground state is in some doubt; see the notes after the results.", "values": {"mean_charges_e": {"Na": 0.9, "Np": 2.9, "Ge": 2.43, "O": -1.19}, "charges_of_unlike_sites_e": {"O1": -1.0, "O2": -1.28}, "mean_basin_volumes_Å3": {"Na": 8.8, "Np": 14.4, "Ge": 8.0, "O": 16.3}}, "structure": {"cell": {"a": 5.36, "c": 9.605}, "sites": [["Na", "2c", 0, 0.5, 0], ["Na", "2e", 0, 0, 0.25], ["Np", "2d", 0, 0.5, 0.5], ["Ge", "2f", 0.5, 0.5, 0.25], ["O", "4j", 0.2027, 0.158, 0], ["O", "8k", 0.2689, 0.3395, 0.3453]], "relaxed_in": "r²SCAN+U (U = 1 eV on Np)", "starting_structure": "a guess, made by putting other elements into another crystal's structure, and relaxing or resizing it with learned potentials"}, "ground_state": {"method": "r²SCAN+U", "program": "our DFT code", "energy_above_hull_meV_per_atom": 0, "magnetic_order": "ferromagnetic", "kind_of_order_is_decided_in_this_method": false}, "notes_on_the_results": {"notes": ["The remaining notes are on the crystal's structure and ground state.", "The magnetic order is undecided, since the lowest states are too close to rank with confidence.", "The gap depends on the order: in r²SCAN+U and on the same k-points, another state, with opposed spins and no net moment, has a gap that is 0.06 eV wider."]}, "run_times": {"this_property": ["Our DFT code, r²SCAN+U single point with Bader charges (20 atoms, 144 k-points, spin-polarised): 28 s on 16 vCPUs (Intel Xeon)."]}}